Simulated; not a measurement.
{"formula": "Ba2LaNbO6", "space_group": "C2/m", "property": "point defect", "of": {"defect": "Nb vacancy"}, "method": {"name": "HSE06 supercell at one k-point, with the atoms held where r²SCAN left them after a search in PBEsol, and corrected for its size", "program": "VASP 6.6.1, with our DFT code for the band gap and the permittivities, and pydefect 0.10.1 for the correction"}, "notes": ["Charges from +3 to −5 were calculated, in a supercell of 60 atoms whose images lie 10.5 Å apart. There, at one mean-value k-point, away from Γ, VASP relaxed 77 defect structures with PBEsol, and then, with r²SCAN, the best at each charge that the defect held. A relaxation stops, often at its first step in the second functional, once it is predicted to gain under 4 meV more in the first or 8 meV in the second, and that gain is counted. One that runs out of steps may have up to 50 meV left. The size correction (after Kumagai and Oba) uses a static permittivity of 35 to 61 by axis.", "In such a compound of Nb, HSE06's gap may be too wide as well as too narrow, and the levels' depths err with it.", "The remaining notes are on the crystal's structure and ground state.", "In a wide-gap oxide of Ti, V, Nb, Ta, Mo or W, the gap in r²SCAN is typically 0 to 15% below the measured edge of absorption, by our tests."], "caution": "Some of these results are doubtful; see the notes after them.", "values": {"host_band_gap_eV": 4.58, "stable_charges": null, "transition_levels": [{"charges": "+3/+2", "above_valence_band_eV": null, "below_conduction_band_eV": null}, {"charges": "+2/-1", "above_valence_band_eV": null, "below_conduction_band_eV": null}, {"charges": "-1/-3", "above_valence_band_eV": null, "below_conduction_band_eV": null}, {"charges": "-3/-5", "above_valence_band_eV": 2.38, "below_conduction_band_eV": 2.21}]}, "structure": {"cell": {"a": 10.529, "b": 6.092, "c": 6.171, "beta": 125.13}, "sites": [["Ba", "4i", 0.2478, 0, 0.7407], ["La", "2a", 0, 0, 0], ["Nb", "2d", 0, 0.5, 0.5], ["O", "4i", 0.2738, 0, 0.2012], ["O", "8j", 0.0402, 0.2687, 0.3152]], "relaxed_in": "r²SCAN", "starting_structure": "a measured one from the Crystallography Open Database"}, "ground_state": {"method": "r²SCAN", "program": "our DFT code", "energy_above_hull_meV_per_atom": 0, "magnetic_order": "none"}, "notes_on_the_results": {"notes": ["VASP then ran HSE06 on nine of the defect's structures and on the perfect cell, with the atoms held. Those are the states that were stable in r²SCAN or might become so, and the hybrid hasn't tested any other charge. The valence-band top is the perfect cell's highest level, moved by r²SCAN's step from its k-point to the true top, and the gap of 4.6 eV is HSE06's by our DFT code.", "The study in r²SCAN has these doubts. The closed shell at a charge of +1 came out unstable beside a stable open one, from whose structure it wasn't started. So a lower form or spin of it may have been missed, and its energy and levels aren't settled. The hybrid ran only on its structures, so a level beside a charge of +1 isn't settled here either.", "As the Fermi level rises through the gap, the defect's charge seems to go from +3 to +2, then −1, then −3, then −5. (+3/+2) isn't settled, and came out 1.21 eV above the valence-band top and 3.37 eV below the conduction-band bottom. (+2/−1) isn't settled, and came out 1.66 eV above the valence-band top and 2.92 eV below the conduction-band bottom. It takes more than one electron at once (negative U), and there the charge +1 lies 0.45 eV higher and 0 lies 0.30 eV higher. (−1/−3) isn't settled: at a charge of −2, its hole might trap itself in so polar a crystal, and no distortion that would trap it was calculated. Whatever that state's energy, the charges −1 and −3 cross 2.10 eV above the valence-band top and 2.49 eV below the conduction-band bottom. The charge of −1 may not be stable at all, since the state at a charge of −2 may lie lower. (−3/−5) lies 2.38 eV above the valence-band top and 2.21 eV below the conduction-band bottom. It takes more than one electron at once (negative U), and there the charge −4 lies 0.53 eV higher.", "Counting from the valence-band top, the study from r²SCAN's energies, in the same gap, has (+3/+2) at 1.08 eV; (+2/0) at 1.65 eV; (0/−1) at 1.70 eV; (−1/−3) unsettled at 2.04 eV; (−3/−5) at 2.35 eV. Not all of that study's levels are settled.", "At a charge of −5, its 6 nearest O (at first 2.01 Å away) move about 0.3 Å outwards. At a charge of −3, one O atom nearby moves 1.0 Å, and then has 1 O at 1.48 Å, while 3 other O atoms move 0.5 to 0.9 Å. At a charge of −1, one O atom nearby moves 1.2 Å, and then has 1 O at 1.49 Å, while 2 other O atoms move 0.9 Å, and 4 atoms have between them formed 2 O–O bonds of 1.49 Å. At a charge of +2, with one unpaired electron and 86% of the atoms' spin on two O, one O atom nearby moves 2.6 Å, into the empty site, and then has 2 O at 1.42 Å, and 5 atoms have between them formed 3 O–O bonds of 1.42 to 1.47 Å. At a charge of +3, one O atom nearby moves 2.5 Å, into the empty site, and then has 3 O at 1.46 Å, and 6 atoms have between them formed 4 O–O bonds of 1.45 to 1.48 Å.", "At a charge of +3, HSE06 leaves a force of 1.3 eV/Å, net of any in the perfect cell, on an atom, so that state might gain up to some tenths of an eV by relaxing.", "At a charge of −1 at least one starting structure didn't settle, or rearranged the whole cell, and is left out. At a charge of −3 or above, the vacancy's holes can bond the anions around it in many ways. So further starting structures brought those anions together, or moved one towards the empty site. The most promising new structures, if any, were also relaxed in r²SCAN, and count where it finds them clearly lower. A still lower one isn't ruled out. At a charge of −5 the correction for the cell's size is 2.5 eV. It takes the charge as a point, and hasn't been tested here at so high a charge, so what rests on that state is less sure than usual.", "At a charge of +3 it has in effect become O on Nb's site beside a vacancy of O. No barrier to that change was calculated, so a plain vacancy may persist, with other levels. Only the nearest neighbours are listed, so longer bonds may be left out."], "on_the_method": {"known_error": "This sort of defect wasn't checked systematically, but donors' levels deeper than 0.1 eV were 0.3 eV from measured ones on average, and anion vacancies' 0.5 eV."}}, "run_times": {"this_property": ["Our DFT code, r²SCAN single point (10 atoms, 60 k-points): 10 s on 4 vCPUs (Intel Xeon).", "Our DFT code, HSE06 single point with band energies (10 atoms, 3×3×3 k-mesh, bands at 6 k-points): 24 s on 16 vCPUs (AMD EPYC).", "Our DFT code, r²SCAN single point with band energies (10 atoms, 5×5×5 k-mesh, bands at 4 k-points): 19 s on 4 vCPUs (Intel Xeon).", "Our DFT code, r²SCAN DFPT Γ-point phonons, permittivity and Born charges with their ground state (10 atoms, 60 k-points, further k-points of its own for the field's response): 18 s on 16 vCPUs (AMD EPYC).", "pydefect, finite-size charge corrections, 105 runs: 1 to 5 s each on 4 vCPUs, summing to 4.0 min.", "Its runs, timed or not, include those on the perfect crystal, and the semilocal search for the defect's structures."]}}